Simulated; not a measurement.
{"formula": "La6IrO12", "space_group": "R-3", "property": "Raman spectrum", "method": {"name": "harmonic modes at Γ, from force constants by displacements in r²SCAN", "program": "The DFT code, with our own scripts for the modes and their symmetries", "known_error": "In our tests on 11 magnets with a gap, ten of them with a U, half of 62 measured Raman lines were met within 1.2%, and nine in ten within 3.8%."}, "notes": ["Only a few kinds of bond are examined in naming a mode's motion, so it may also stretch others.", "At third order the DFT code takes a magnet only in a GGA without a U, whose gap is usually far too narrow, and the response may then be several times too large.", "The magnetic order has less symmetry than the atoms, and the modes are averaged over its domains, so any splitting that it causes is left out.", "Scattering by magnons is left out.", "The values leave out spin–orbit coupling.", "The remaining notes are on the crystal's structure and ground state.", "With spin–orbit coupling a gap in r²SCAN is usually too narrow, so it needn't be nearer the real one than the gap without.", "The magnetic orders were compared without spin–orbit coupling, which is strong on Ir, and can change which is lowest.", "r²SCAN can choose the wrong magnetic order, or give one to a crystal that really has none."], "caution": "The crystal's structure or ground state is in some doubt; see the notes after the results.", "structure": {"cell": {"a": 10.308, "c": 9.927}, "sites": [["La", "18f", 0.0478, 0.2557, 0.6489], ["Ir", "3a", 0, 0, 0], ["O", "18f", 0.0375, 0.228, 0.405], ["O", "18f", 0.0421, 0.1772, 0.8941]], "relaxed_in": "r²SCAN", "starting_structure": "a calculated one from the Alexandria database"}, "values": {"lines_allowed_by_symmetry": 18, "strongest_line_cm-1": null, "strongest_line_percent_of_area": null, "strongest_line_efficiency_1e-9_per_cm_per_sr": null, "total_efficiency_1e-9_per_cm_per_sr": null, "lines": [{"frequency_cm-1": 84, "symmetry": "Eg", "kinetic_energy_and_motion": "La 95%"}, {"frequency_cm-1": 106, "symmetry": "Ag", "kinetic_energy_and_motion": "La 98%"}, {"frequency_cm-1": 119, "symmetry": "Eg", "kinetic_energy_and_motion": "La 97%"}, {"frequency_cm-1": 126, "symmetry": "Ag", "kinetic_energy_and_motion": "La 98%"}, {"frequency_cm-1": 167, "symmetry": "Ag", "kinetic_energy_and_motion": "La 67%, O 33%"}, {"frequency_cm-1": 175, "symmetry": "Eg", "kinetic_energy_and_motion": "O 86%; turns IrO₆ groups"}, {"frequency_cm-1": 198, "symmetry": "Ag", "kinetic_energy_and_motion": "O 66%, La 34%; turns IrO₆ groups"}, {"frequency_cm-1": 214, "symmetry": "Eg", "kinetic_energy_and_motion": "La 79%, O 21%"}, {"frequency_cm-1": 284, "symmetry": "Eg", "kinetic_energy_and_motion": "O 95%; stretches La–O"}, {"frequency_cm-1": 286, "symmetry": "Ag", "kinetic_energy_and_motion": "O 99%; stretches La–O"}, {"frequency_cm-1": 308, "symmetry": "Eg", "kinetic_energy_and_motion": "O 93%; stretches La–O"}, {"frequency_cm-1": 348, "symmetry": "Ag", "kinetic_energy_and_motion": "O 100%; bends IrO₆ groups"}, {"frequency_cm-1": 365, "symmetry": "Ag", "kinetic_energy_and_motion": "O 98%; stretches La–O"}, {"frequency_cm-1": 369, "symmetry": "Eg", "kinetic_energy_and_motion": "O 99%; bends IrO₆ groups"}, {"frequency_cm-1": 439, "symmetry": "Ag", "kinetic_energy_and_motion": "O 99%; stretches La–O"}, {"frequency_cm-1": 484, "symmetry": "Eg", "kinetic_energy_and_motion": "O 100%; stretches La–O"}, {"frequency_cm-1": 566, "symmetry": "Eg", "kinetic_energy_and_motion": "O 99%; stretches La–O"}, {"frequency_cm-1": 673, "symmetry": "Ag", "kinetic_energy_and_motion": "O 100%; stretches Ir–O symmetrically"}], "optical_modes_by_where_symmetry_allows_them": {"Raman": "9Ag + 9Eg", "infrared": "9Au + 9Eu"}}, "ground_state": {"method": "r²SCAN", "program": "dft", "energy_above_hull_meV_per_atom": 0, "magnetic_order": "antiferromagnetic"}, "notes_on_the_results": {"notes": ["The run for the Raman lines' strengths gave no result.", "A separate calculation of its harmonic spectrum, by frozen waves, found no imaginary mode at its own wavevectors.", "The remaining notes are on the crystal's structure and ground state.", "The ground state's band edges weren't searched for again with spin–orbit coupling, so its gap with that may be too wide.", "Without a U, the gap in r²SCAN of a compound with moments on an open d shell can be several times too narrow."]}, "run_times": {"this_property": ["r²SCAN finite-difference Γ-point phonons with their ground state (38 atoms, 40 k-points, spin-polarised): 49 min on 16 vCPUs (AMD EPYC).", "PBEsol single point (38 atoms, 18 k-points, spin-polarised): 15 s on 16 vCPUs (AMD EPYC).", "PBEsol DFPT Raman tensors and χ⁽²⁾ with their ground state, stopped by an error (38 atoms, 32 k-points, spin-polarised): 22 min on 16 vCPUs (AMD EPYC).", "Together these used 19 vCPU-hours."]}}